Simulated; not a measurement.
{"formula": "KInTe2", "space_group": "I4/mcm", "property": "Seebeck coefficient against doping and temperature", "of": {"carriers": "electrons"}, "method": {"name": "Boltzmann equation at a constant relaxation time, on HSE06's bands with spin–orbit coupling, as our own script fitted them to its levels and r²SCAN's", "program": "The DFT code and BoltzTraP2 26.3.1", "known_error": "In our only tests with gaps over 1 eV in r²SCAN, on three oxides and TiCoSb, whose gaps reach 2.2 eV, it fell short of all 14 measured coefficients, typically by a third."}, "notes": ["BoltzTraP2 interpolated the bands from 179 k-points that symmetry leaves distinct, and misses further points near the edges by about 1 meV.", "Each mass is that of one parabolic band with as many electrons and the same conductivity or Seebeck coefficient.", "The values without an axis are for grains of all orientations side by side.", "While one sign of carrier conducts, the coefficient depends on how the relaxation time changes with energy, and not on its length. The second set of values has scattering in proportion to the density of states, which in doped crystals missed measurements by more, nearly always falling short, and sometimes had the wrong sign.", "Doping only moves the Fermi level in the static crystal's bands, which is crude at 10²¹ per cm³. Phonon drag and polarons are left out, and whether the crystal can be so doped or so heated isn't calculated.", "The remaining notes are on the crystal's structure and ground state.", "The gap in r²SCAN+rVV10 is typically 20 to 30% too narrow, by our tests.", "With spin–orbit coupling a gap in r²SCAN+rVV10 is usually too narrow, so it needn't be nearer the real one than the gap without."], "caution": "Some of these results are doubtful; see the notes after them.", "values": {"net_doping_per_cm3": [1e+18, 1e+19, 1e+20, 1e+21], "seebeck_coefficient_microvolt_per_K": {"300 K": [-336, -156, -79, -44], "600 K": [-462, -275, -150, -73], "900 K": [-565, -372, -213, -94]}, "seebeck_coefficient_with_scattering_by_density_of_states_microvolt_per_K": {"300 K": [-284, -108, -11, 7], "600 K": [-370, -180, -39, 12], "900 K": [-437, -243, -80, -1]}, "seebeck_coefficient_by_axis_microvolt_per_K": {"a": {"300 K": [-335, -154, -68, -37], "600 K": [-450, -262, -132, -63], "900 K": [-543, -350, -191, -82]}, "c": {"300 K": [-338, -159, -92, -48], "600 K": [-479, -294, -171, -80], "900 K": [-590, -398, -234, -102]}}, "conductivity_over_relaxation_time_1e18_per_ohm_m_s": {"300 K": [0.094, 0.92, 8.1, 62], "600 K": [0.087, 0.85, 7.8, 55], "900 K": [0.077, 0.76, 7.0, 49]}, "conductivity_over_relaxation_time_by_axis_1e18_per_ohm_m_s": {"a": {"300 K": [0.086, 0.83, 6.6, 38], "600 K": [0.076, 0.74, 6.1, 34], "900 K": [0.062, 0.61, 5.2, 30]}, "c": {"300 K": [0.11, 1.1, 11, 110], "600 K": [0.11, 1.1, 11, 98], "900 K": [0.11, 1.1, 10, 86]}}, "undoped_seebeck_coefficient_microvolt_per_K": {"900 K": -492}, "undoped_seebeck_coefficient_with_scattering_by_density_of_states_microvolt_per_K": {"900 K": -841}, "undoped_seebeck_coefficient_by_axis_microvolt_per_K": {"a": {"900 K": -420}, "c": {"900 K": -583}}, "undoped_conductivity_over_relaxation_time_1e18_per_ohm_m_s": {"900 K": 0.00045}, "undoped_conductivity_over_relaxation_time_by_axis_1e18_per_ohm_m_s": {"a": {"900 K": 0.00038}, "c": {"900 K": 0.0006}}, "undoped_carriers_of_each_sign_per_cm3": {"900 K": 4500000000000000.0}, "fermi_level_above_the_conduction_band_bottom_eV": {"300 K": [-0.03, 0.04, 0.21, 0.46], "600 K": [-0.13, 0.0, 0.18, 0.44], "900 K": [-0.27, -0.09, 0.13, 0.41]}, "conductivity_mass_in_electron_masses": {"300 K": [0.3, 0.31, 0.35, 0.46], "600 K": [0.33, 0.33, 0.36, 0.51], "900 K": [0.37, 0.37, 0.4, 0.58]}, "seebeck_mass_in_electron_masses": {"300 K": [0.29, 0.3, 0.59, 1.5], "600 K": [0.39, 0.42, 0.66, 1.2], "900 K": [0.58, 0.6, 0.77, 1.1]}, "highest_power_factor_over_relaxation_time_1e10_W_per_m_K2_s": {"300 K": 13, "600 K": 32, "900 K": 49}, "doping_at_that_power_factor_per_cm3": {"300 K": 7e+20, "600 K": 7e+20, "900 K": 5e+20}, "seebeck_coefficient_at_that_power_factor_microvolt_per_K": {"300 K": -51, "600 K": -89, "900 K": -126}, "with_a_coefficient_of_at_least_100_microvolt_per_K": {"highest_power_factor_over_relaxation_time_1e10_W_per_m_K2_s": {"300 K": 2.5, "600 K": 31}, "doping_at_that_power_factor_per_cm3": {"300 K": 3e+19, "600 K": 5e+20}, "seebeck_coefficient_at_that_power_factor_microvolt_per_K": {"300 K": -100, "600 K": -100}}, "gap_of_these_bands_eV": 1.58}, "structure": {"cell": {"a": 8.603, "c": 7.329}, "sites": [["K", "4a", 0, 0, 0.25], ["In", "4b", 0, 0.5, 0.25], ["Te", "8h", 0.1769, 0.6769, 0]], "relaxed_in": "r²SCAN+rVV10", "starting_structure": "a measured one from the Crystallography Open Database"}, "ground_state": {"method": "r²SCAN+rVV10", "program": "dft", "energy_above_hull_meV_per_atom": 0, "magnetic_order": "none"}, "notes_on_the_results": {"notes": ["The bands are r²SCAN's, corrected by a fit to HSE06's own levels at 36 k-points. Near the edges the fit misses a point that is left out of it by about 3 meV, on average.", "The bands have a gap of 1.58 eV, against a gap of 1.21 eV in r²SCAN with spin–orbit coupling.", "Within 0.3 eV of their bottom, the conduction bands have minima at the zone-boundary point k = (1, 0, 0) (one valley) and at a point near k = (0.01, 0, 0.54) (2 valleys, 0.17 eV higher). Here k is in the reciprocal axes of the conventional cell. Valleys with a barrier of under 15 meV between them count as one.", "The undoped values hang on the gap, and the coefficient above all on the assumption that electrons and holes have the same relaxation time. At 900 K they hold only for a perfect crystal, since a real one's defects can outnumber so few carriers. At 900 K the coefficient can be tens of μV/K off, since the sums count no state over 18 kT from the Fermi level. At 300 and 600 K the gap is too wide for the sums to give them.", "The highest power factor is sought among the dopings of 10¹⁷ to 10²¹ per cm³ that give the coefficient the carriers' own sign, and leave the Fermi level within 0.5 eV of the gap. At 300 and 600 K its coefficient is under 100 μV/K in size, so the carriers' own conduction of heat would leave a poor thermoelectric."]}, "run_times": {"this_property": ["r²SCAN single point, 2 runs (8 atoms): 7 s (32 k-points) and 8 s (144 k-points) on 4 vCPUs.", "r²SCAN single point with band energies, 2 runs (8 atoms, 32 k-points): 5 s (bands at 12 k-points) and 12 s (bands at 37 k-points) on 4 vCPUs.", "r²SCAN+SOC single point with band energies, 3 runs (8 atoms, 32 k-points): from 8 s (bands at 23 k-points) to 40 s (bands at 74 k-points) on 16 vCPUs, summing to 78 s.", "r²SCAN+SOC single point with band energies, 3 runs (8 atoms, 32 k-points): from 12 s (bands at 6 k-points) to 14 s (bands at 7 k-points) on 4 vCPUs (Intel Xeon), summing to 39 s.", "Gaussian-process model of a hybrid's correction to the bands, 3 runs: 1 s each on 4 vCPUs (Intel Xeon), summing to 3 s.", "HSE06+SOC single point with band energies, 2 runs (8 atoms, 3×3×3 k-mesh, light settings): 76 s (bands at 12 k-points) and 2.3 min (bands at 18 k-points) on 16 vCPUs (AMD EPYC).", "BoltzTraP2, band interpolation and Boltzmann transport (8 atoms, 7 bands, 179 irreducible k-points): 6 s on 4 vCPUs (Intel Xeon).", "BoltzTraP2, band interpolation and search for valleys (8 atoms, 7 bands, 179 irreducible k-points): 5 s on 4 vCPUs (Intel Xeon).", "Together these used 84 vCPU-minutes."]}}